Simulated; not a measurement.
{"formula": "Ba2RhZn", "space_group": "R3m", "property": "one free layer's structure and bands, and the energy to peel it off the crystal", "method": {"name": "r²SCAN+rVV10", "program": "dft", "known_error": "In our tests its exfoliation energies lay within the wide scatter of measurements for three crystals and 35% under the one measurement for a fourth, and of gapless layers only graphene has been compared, whose work function it put 0.3 eV too low."}, "notes": ["The layer's values leave out spin–orbit coupling.", "The layer was relaxed with about 14 Å of vacuum between its images, keeping its symmetry, and wasn't tested for distortions or unstable vibrations. Its cell is converged to about 0.3% by its stress, with any steps made between relaxations in fixed cells.", "The space group and the ground state are the bulk crystal's, as are the sizes of the errors in the later notes, though their warnings about the method hold for the layer too."], "caution": "Some of these results are doubtful; see the notes after them.", "structure": {"free_layer": {"layer_group_in_its_standard_setting": "p-6m2", "cell": {"a": 4.456, "b": 4.456, "gamma": 120.0}, "columns": ["element", "x", "y", "height_Å"], "atoms": [["Ba", 0.0, 0.0, -2.053], ["Ba", 0.0, 0.0, 2.053], ["Rh", 0.3333, 0.6667, 0.0], ["Zn", 0.6667, 0.3333, 0.0]], "relaxed_in": "r²SCAN+rVV10"}, "bulk_crystal": {"cell": {"a": 4.426, "c": 25.045}, "sites": [["Ba", "3a", 0, 0, 0], ["Ba", "3a", 0, 0, 0.1677], ["Rh", "3a", 0, 0, 0.4167], ["Zn", "3a", 0, 0, 0.7506]], "relaxed_in": "r²SCAN+rVV10", "starting_structure": "a calculated one from the Alexandria database"}}, "values": {"exfoliation_energy_meV_per_Å2": 34.6, "exfoliation_energy_meV_per_atom": 147, "layer_band_gap_eV": 0.0, "layer_states_at_fermi_level_per_eV_per_atom": 0.96, "layer_work_function_eV": 2.82, "layer_magnetic_order": null, "layer_thickness_between_outermost_nuclei_Å": 4.11, "layer_strain_when_freed_percent": 0.7, "layer_spacing_in_the_crystal_Å": 8.35, "shortest_contact_between_layers_Å": 4.87}, "ground_state": {"method": "r²SCAN+rVV10", "program": "dft", "energy_above_hull_meV_per_atom": 0, "magnetic_order": "ferromagnetic", "kind_of_order_is_decided_in_this_method": false}, "notes_on_the_results": {"notes": ["Those differ slightly, which adds to the error of any difference between the runs, and can by itself fail a check.", "The crystal's moments died in the free layer, and its values are without them. But its runs passed through a lower state on the way, so it may well be magnetic, and no order is given.", "The shortest contact between the crystal's layers is Ba–Ba, which may be partly a chemical bond, unlike those in the van der Waals crystals of our tests.", "The remaining notes are on the crystal's structure and ground state.", "The magnetic order is undecided, since no order with opposed spins was tried. DFT often gives a metal weak moments that the real one lacks, so this one's may not be real."]}, "run_times": {"this_property": ["r²SCAN+rVV10 single point, 2 runs (4 atoms, 1,352 k-points, spin-polarised): 47 s to 2.2 min each on 16 vCPUs (AMD EPYC).", "r²SCAN+rVV10 single point, 3 runs (4 atoms, 169 k-points, cell with vacuum): from 19 s to 5.2 min (spin-polarised) on 4 vCPUs (AMD EPYC), summing to 7.8 min.", "r²SCAN+rVV10 relaxation in a fixed cell, 2 runs (4 atoms, 169 k-points, spin-polarised, cell with vacuum, 4 steps): 78 s to 2.2 min each on 16 vCPUs (AMD EPYC).", "r²SCAN+rVV10 relaxation in a fixed cell, 2 runs (4 atoms, 169 k-points, cell with vacuum, 3 steps): 58 to 59 s each on 4 vCPUs (AMD EPYC).", "r²SCAN+rVV10 single point with band energies (4 atoms, 169 k-points, bands at 90 k-points, cell with vacuum): 34 s on 4 vCPUs (AMD EPYC).", "Together these used 2.4 vCPU-hours."]}}